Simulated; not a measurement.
{"formula": "Cu2ZnSnSe4", "space_group": "I-42m", "property": "the optical frequencies, with the atoms that move in each", "method": {"name": "lattice dynamics at Γ, starting from the crystal as relaxed in HSEsol", "program": "our DFT code", "as_run": ["Our DFT code calculated the vibrations at Γ by perturbation theory in HSEsol, for the relaxed crystal. The force constants come from a coarser k-mesh than usual, on which soft polar vibrations come out too soft."], "in_general": "The harmonic frequencies at the zone centre of the primitive cell are calculated in the ground state's own method and magnetic order, for a metal or an insulator. They leave out the longitudinal shift, anharmonicity and the rest of the zone, so they can't show that a crystal is stable. Against 15 or more crystals' measurements, r²SCAN's and HSE06's highest frequency was typically 2 or 3% off, more if soft. Our DFT code gives the force constants, or VASP the forces on displaced atoms, from which our own scripts take them. The scripts impose the crystal's symmetry and the acoustic sum rule, and find the modes."}, "caution": "Some of these results are doubtful; see the notes after them.", "structure": {"cell": {"a": 5.643, "c": 11.347}, "sites": [["Cu", "4d", 0, 0.5, 0.25], ["Zn", "2a", 0, 0, 0], ["Sn", "2b", 0, 0, 0.5], ["Se", "8i", 0.2431, 0.2431, 0.1328]], "relaxed_in": "HSEsol", "starting_structure": "a calculated one from the Materials Project"}, "values": {"lowest_optical_vibration_at_Γ_in_cm⁻¹": null, "highest_vibration_at_Γ_without_the_longitudinal_shift_in_cm⁻¹": null}, "notes_on_the_results": {"notes": ["Our DFT code calculated the vibrations at Γ by perturbation theory in HSEsol, for the relaxed crystal. The force constants come from a coarser k-mesh than usual, on which soft polar vibrations come out too soft.", "This tool's values are printed only as calculated, and are too unsure to count as results. It has a soft vibration that may be polar, which may need a finer k-mesh than is used for a cell of this size.", "Optical vibrations at Γ in cm⁻¹, each with the element that has the largest share of its kinetic energy: 58 (×2, 37% Se), 69 (73% Cu), 81 (34% Zn), 89 (×2, 36% Cu), 150 (79% Cu), 156 (×2, 56% Cu), 175 (100% Se), 184 (100% Se), 190 (×2, 50% Se), 199 (100% Se), 202 (×2, 61% Se), 210 (73% Se), 226 (50% Se), 232 (×2, 60% Se), 244 (56% Se). In a polar crystal these are the transverse frequencies.", "Each element's frequency in cm⁻¹, if one of its atoms moved in every primitive cell, all in step, with the other atoms held, as a root mean square over sites and directions: Cu 134, Zn 156, Sn 165 and Se 174. The root mean square of all the frequencies at Γ, with the three acoustic ones as zero, is 161 cm⁻¹."], "on_the_method": {"caveats": ["This is the stannite ordering. Neutron studies find the kesterite ordering, with Cu and Zn partly mixed."]}}, "run_times": {"this_calculation": ["Our DFT code, HSEsol DFPT Γ-point phonons with their ground state (8 atoms, 32 k-points): 7.6 min on 16 vCPUs (AMD EPYC)."]}}